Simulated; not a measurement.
{"formula": "Hf2Ir2Sn", "space_group": "P4/mbm", "property": "electric field gradients and quadrupole couplings", "method": {"name": "r²SCAN", "program": "dft", "known_error": "These runs use's own PAW data, which differ from the ground state's."}, "notes": ["The gradients are for atoms at rest. Vzz is the tensor's principal value of largest size. A coupling is the size of eQVzz/h, for the isotope's tabulated quadrupole moment Q (Stone, IAEA, INDC(NDS)-0833, 2021).", "Spin–orbit coupling is left out, which can move the gradients at and beside Hf, Ir and Sn. In our tests it moved some heavy elements' by next to nothing, and Bi's in Bi₂Se₃ by over half."], "caution": "Some of these results are doubtful; see the notes after them.", "values": {"sites": {"Hf": {"Vzz_1e21_V_per_m2": 29.5, "asymmetry": 0.41, "isotope": "177Hf", "quadrupole_coupling_size_MHz": 2407, "highest_NQR_line_MHz": 507}, "Ir": {"Vzz_1e21_V_per_m2": -15.2, "asymmetry": 0.37, "Vzz_axis": "at right angles to c (towards a neighbouring Ir)", "isotope": "191Ir", "quadrupole_coupling_size_MHz": 300, "highest_NQR_line_MHz": 153}, "Sn": {"Vzz_1e21_V_per_m2": 4.77, "asymmetry": 0.0}}}, "structure": {"cell": {"a": 7.72, "c": 3.135}, "sites": [["Hf", "4g", 0.1601, 0.6601, 0], ["Ir", "4h", 0.3671, 0.8671, 0.5], ["Sn", "2b", 0, 0, 0.5]], "relaxed_in": "r²SCAN", "starting_structure": "a calculated one from the Open Quantum Materials Database"}, "ground_state": {"method": "r²SCAN", "program": "dft", "energy_above_hull_meV_per_atom": 60, "magnetic_order": "none"}, "notes_on_the_results": {"notes": ["By Löwdin's projections in the DFT code, Ir's d orbitals hold 8.04 electrons, and dxy + dx²−y² − (dxz + dyz)/2 − dz² is −0.05, with z along the axis of Vzz. These counts move charge from anions to cations, so they compare only between sites with like neighbours, and to about 0.03 electron. A positive imbalance makes Vzz more positive, but uneven p orbitals, which aren't counted, often outweigh it.", "The gradient at Ir is less sure than the known error says.", "At Hf and Sn, a coarser mesh of k-points may change the gradient by up to a quarter, or by 0.04 × 10²¹ V/m² where it is small."]}, "run_times": {"this_property": ["r²SCAN single point with electric field gradients (10 atoms, 2,106 k-points): 1.7 min on 4 vCPUs (Intel Xeon).", "r²SCAN single point with electric field gradients on a coarser k-mesh as a check (10 atoms, 980 k-points): 49 s on 4 vCPUs (Intel Xeon).", "r²SCAN single point (10 atoms, 500 k-points): 23 s on 4 vCPUs (AMD EPYC).", "Together these used 11 vCPU-minutes."]}}